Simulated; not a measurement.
{"formula": "BaSe", "space_group": "Fm-3m", "property": "point defect", "of": {"defect": "O on Se's site"}, "method": {"name": "DD-RSH-CAM supercell at one k-point, with the atoms held where r²SCAN+rVV10 left them after a search in PBEsol, and corrected for its size", "program": "VASP 6.6.1, with our DFT code for the band gap and the permittivities, and pydefect 0.10.1 for the correction", "known_error": "This sort of defect wasn't checked systematically, but donors' levels deeper than 0.1 eV were 0.4 eV from measured ones on average, and anion vacancies' 0.2 eV."}, "notes": ["Charges from +2 to −2 were calculated, in a supercell of 54 atoms whose images lie 14.0 Å apart. There, at one mean-value k-point, away from Γ, VASP relaxed 18 defect structures with PBEsol, and then, with r²SCAN+rVV10, the best at each charge that the defect held. A relaxation stops, often at its first step in the second functional, once it is predicted to gain under 4 meV more in the first or 8 meV in the second, and that gain is counted. One that runs out of steps may have up to 50 meV left. The size correction (after Kumagai and Oba) uses a static permittivity of 11.9.", "The remaining notes are on the crystal's structure and ground state.", "The gap in r²SCAN+rVV10 is typically 20 to 30% too narrow, by our tests."], "caution": "Some of these results are doubtful; see the notes after them.", "values": {"host_band_gap_eV": 3.43, "stable_charges": [2, 0], "further_charges_may_be_stable": true, "transition_levels": [{"charges": "+2/0", "above_valence_band_eV": 0.9, "below_conduction_band_eV": 2.53}]}, "structure": {"cell": {"a": 6.609}, "sites": [["Ba", "4a", 0, 0, 0], ["Se", "4b", 0.5, 0.5, 0.5]], "relaxed_in": "r²SCAN+rVV10", "starting_structure": "a measured one from the Crystallography Open Database"}, "ground_state": {"method": "r²SCAN+rVV10", "program": "our DFT code", "energy_above_hull_meV_per_atom": 0, "magnetic_order": "none"}, "notes_on_the_results": {"notes": ["VASP then ran DD-RSH-CAM on three of the defect's structures and on the perfect cell, with the atoms held. Those are the states that were stable in r²SCAN or might become so, and the hybrid hasn't tested any other charge. The valence-band top is the perfect cell's highest level, moved by r²SCAN's step from its k-point to the true top, and the gap of 3.4 eV is DD-RSH-CAM's by our DFT code. DD-RSH-CAM's share of exact exchange falls from 100% at short range to 21% at long range, which is the inverse of the crystal's electronic permittivity, and is half way between at 0.4 Å.", "As the Fermi level rises through the gap, the defect's charge goes from +2 to 0. (+2/0) lies 0.90 eV above the valence-band top and 2.53 eV below the conduction-band bottom. It takes more than one electron at once, but there the charge +1 lies 0.07 eV higher, so near that a negative U isn't shown. No negative state was found to be stable in the gap.", "Counting from the valence-band top, the study from r²SCAN+rVV10's energies, in HSE06's gap of 2.8 eV, has (+2/+1) at 0.11 eV; (+1/0) at 0.18 eV. That puts (+2/+1) 2.70 eV and (+1/0) 2.63 eV below HSE06's conduction-band bottom. That study's energy at a charge of +1 isn't plain r²SCAN's, whose self-interaction tends to spread a carrier. The trapped hole's energy is taken from its orbital, as calculated in the same structure without that carrier.", "At a charge of 0, it has 3 Ba at 2.64 Å, where Se had 6 Ba at 3.30 Å (of which 3 Ba are now 3.68 Å away), and lies 0.6 Å off the site. At a charge of +2, it has 1 Se at 1.84 Å and 2 Ba at 2.54 Å, where Se had 6 Ba at 3.30 Å (of which 4 Ba are now 4.43 to 5.84 Å away), and lies 2.8 Å off the site.", "At a charge of +2, DD-RSH-CAM leaves a force of 1.0 eV/Å, net of any in the perfect cell, on an atom, so that state might gain up to some tenths of an eV by relaxing.", "At a charge of +2 it has moved so far that it is really an interstitial beside a vacancy. An electron that might trap itself beside it wasn't sought. Only the nearest neighbours are listed, so longer bonds may be left out."]}, "run_times": {"this_property": ["Our DFT code, r²SCAN DFPT permittivity and Born charges with their ground state (2 atoms, 6×6×6 k-mesh, further k-points of its own for the field's response): 9 s on 4 vCPUs (AMD EPYC).", "Our DFT code, RPA@r²SCAN dielectric matrix at one q-point with its ground state (2 atoms, 2×2×2 k-mesh, 648 empty bands, 150 eV screening cutoff): 5 s on 4 vCPUs (AMD EPYC).", "Our DFT code, DD-RSH-CAM single point (2 atoms, 5×5×5 k-mesh): 7 s on 16 vCPUs (AMD EPYC).", "Our DFT code, DD-RSH-CAM's screened stand-in single point with band energies (2 atoms, 5×5×5 k-mesh, bands at 2 k-points): 15 s on 16 vCPUs (AMD EPYC).", "Our DFT code, r²SCAN single point, 2 runs (2 atoms): 5 s (5×5×5 k-mesh) and 5 s (8×8×8 k-mesh) on 4 vCPUs (AMD EPYC).", "Our DFT code, r²SCAN single point with band energies, 4 runs (2 atoms): from 4 s (5×5×5 k-mesh, bands at 11 k-points) to 6 s (5×5×5 k-mesh, bands at 47 k-points) on 4 vCPUs (AMD EPYC), summing to 20 s.", "Our DFT code, HSE06 single point with band energies (2 atoms, 5×5×5 k-mesh, bands at 2 k-points): 10 s on 16 vCPUs (AMD EPYC).", "Our DFT code, r²SCAN DFPT Γ-point phonons, permittivity and Born charges with their ground state (2 atoms, 6×6×6 k-mesh, further k-points of its own for the field's response): 13 s on 4 vCPUs (AMD EPYC).", "pydefect, finite-size charge corrections, 22 runs: 2 to 4 s each on 4 vCPUs (AMD EPYC), summing to 58 s.", "Its runs, timed or not, include those on the perfect crystal, and the semilocal search for the defect's structures."]}}